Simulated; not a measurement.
{"formula": "VFe4Ir", "space_group": "C2/m", "property": "magnetic ground state among collinear orders", "method": {"name": "r²SCAN", "program": "dft", "known_error": "On metals of V to Ni other than oxides and halides in our tests, it told rightly whether a magnet has a net moment or is an antiferromagnet in 82 of 96, made strong magnets' net moments 14% too large on average, and gave moments to 13 of 22 that have no magnetic order. Its competing phases and elements may have used any of our builds. Put on one zero, their energies agreed within 0.13 meV per atom in nine of ten, but about one magnetic run in fifty ended in another state."}, "notes": ["The moments are spins alone, and a site's is that within a sphere whose radius is about 0.4 of its atom's shortest bond.", "A label such as Fe1 counts that element's sites, in the structure's order.", "The values with spin–orbit coupling rest on a further run, with no atom moved and the spins started along c. All the others leave it out.", "Moments that are too large can reverse the polarisation's sign, as they do in iron.", "r²SCAN puts the magnetic metals Cr, Fe and Co too low in energy beside many of their compounds, so one that has been made can seem unstable, most of all where that element is among its competing phases.", "In our tests r²SCAN made most magnetic metals' net moments too large, a few by over half. A weak moment can be several times too large, and even a large one may not be real."], "caution": "Some of these results are doubtful; see the notes after them.", "structure": {"cell": {"a": 9.351, "b": 2.948, "c": 5.761, "beta": 107.99}, "sites": [["V", "2a", 0, 0, 0], ["Fe", "4i", 0.3288, 0, 0.6682], ["Fe", "4i", 0.3294, 0, 0.161], ["Ir", "2c", 0, 0, 0.5]], "relaxed_in": "r²SCAN", "starting_structure": "a calculated one from the Alexandria database"}, "values": {"magnetic_order": "ferrimagnetic", "kind_of_order_is_decided_in_this_method": true, "net_moment_μB_per_formula_unit": 9.57, "magnetisation_T": 1.48, "site_moments_μB": {"V": -1.72, "Fe1": 2.89, "Fe2": 2.79, "Ir": 0.68}, "spin_polarisation_at_fermi_level_percent": -16, "with_spin_orbit": {"sizes_of_spin_moments_μB": {"V": 1.7, "Fe": 2.84, "Ir": 0.67}, "net_spin_moment_μB_per_formula_unit": 9.57}, "without_it_on_the_same_k_points": {"sizes_of_spin_moments_μB": {"V": 1.71, "Fe": 2.85, "Ir": 0.68}, "net_spin_moment_μB_per_formula_unit": 9.6}, "list_of_orders": [{"order": "the ground state's order (spins opposed in none of the Fe2–Fe2 pairs at 2.47 Å, none of the Fe1–Fe2 pairs at 2.50 Å, none of the Fe1–Fe1 pairs at 2.52 Å, all of the Fe2–V pairs at 2.55 Å and none of the Fe1–Fe2 pairs at 3.04 Å)", "energy_meV_per_magnetic_atom": 0}, {"order": "spins opposed in none of the Fe2–Fe2 pairs at 2.47 Å, none of the Fe1–Fe2 pairs at 2.50 Å, all of the Fe1–Fe1 pairs at 2.52 Å, all of the Fe2–V pairs at 2.55 Å and none of the Fe1–Fe2 pairs at 3.04 Å", "energy_meV_per_magnetic_atom": 109}, {"order": "spins opposed in none of the Fe2–Fe2 pairs at 2.47 Å, none of the Fe1–Fe2 pairs at 2.50 Å, none of the Fe1–Fe1 pairs at 2.52 Å and all of the Fe1–Fe2 pairs at 3.04 Å (no moment on V)", "energy_meV_per_magnetic_atom": 144}, {"order": "spins opposed in all of the Fe2–Fe2 pairs at 2.47 Å, none of the Fe1–Fe2 pairs at 2.50 Å, none of the Fe1–Fe1 pairs at 2.52 Å and all of the Fe1–Fe2 pairs at 3.04 Å (0.1 μB on V)", "energy_meV_per_magnetic_atom": 225}]}, "ground_state": {"method": "r²SCAN", "program": "dft", "energy_above_hull_meV_per_atom": 32}, "notes_on_the_results": {"notes": ["By their coarse meshes of k-points, the list's energies can be several meV off.", "The polarisation is averaged over about 0.1 eV, and is negative since it favours the minority spin.", "Spins are parallel out to 2.52 Å, and opposed in all of the Fe2–V pairs at 2.55 Å and in all of the Fe1–V pairs at 2.55 Å.", "This is the lowest state found from 31 collinear starts. The list's distances and energies, per V or Fe atom, are from rougher runs with fewer k-points, on the structure relaxed from parallel spins. Some spins of a parallel start turned over by themselves, so there is no relaxed parallel state to compare with. The list leaves out further states, from +235 up."]}}